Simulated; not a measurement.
{"material": "amorphous SiO₂/largely crystalline HfO₂ with an oxide layer of 50% Ba and 50% Dy", "family": "dipole layers between amorphous silica and largely crystalline hafnia", "design": {"dopant": "Dy", "codopant": "Ba", "share": 50}, "added_cations_1e14_per_cm2": {"Ba": 3.63, "Dy": 3.63}, "method": "Learned potentials made this structure. NEP89 quenched the two films, and PET-MAD relaxed them, and then, with every mass set to 25 u, melted the middle of the stack at 5000 K, held it at 3200 K for 4.5 ps, cooled it to 1400 K in 9 ps and then to 100 K, and relaxed it. r²SCAN in our DFT code at 500 eV (PAW, Γ point, dipole correction) then relaxed it for up to 12 steps, towards 0.12 eV/Å. Atoms tagged 0 stayed where the potentials put them, and those tagged 2 moved as one body. The undoped stacks' and crystalline oxides' values were calculated beforehand in our DFT code, with the same PAW files. A threshold shift is the vacuum step of a blank, which is the same stack with a layer of HfO₂, less this stack's. The learned potential is poor for open 4f shells, so it melted Y in place of Dy, and only the DFT relaxation tells the two apart. There Dy is trivalent, with its 4f electrons held in the core, so their levels are left out of the gap.", "check_against_measurements": "This method missed its check: for six elements, differences between mean shifts were 0.32 V off, where 0.25 was allowed and predicting no change gives 0.44. That supports a large change's direction, and not its size. The other quantities are unchecked. No measured shift was compared for Ba. Measured with Dy alone, in other stacks: about −0.25 V from a 1 nm cap, of which an unknown share reached the interface (Van Elshocht et al., Journal of Vacuum Science and Technology B 27, 209, 2009).", "limits": "There is no silicon channel, gate metal or fixed charge, and the layer was put at the interface by hand. The potentials have no explicit long-range electrostatics. PET-MAD's energies favour large dipoles more than r²SCAN's do, so it probably exaggerates differences between layers. The slab's free faces can set its gap. The melt's height is fixed by an assumed volume for each oxide, which the added thickness mostly repeats.", "note": "This is one small glass. Its step scatters from glass to glass by 0.6 to 1.2 V, depending on the layer, so only the mean of many is a prediction. A state's shares are as our DFT code divides it among the atoms, and another division would give other shares.", "caution": "Some of these results are doubtful; see the notes after them.", "zero_of_the_shifts": "The blank only adds HfO₂ to HfO₂, which should shift nothing, yet its vacuum step lies 0.26 ± 0.05 V from that of the stack with no layer, for an unknown cause. So the zero of these shifts is unsure by about that much, and those from the blank were mostly more negative than the measured ones.", "threshold_shift_of_all_cells_V": {"mean": -0.98, "standard_error": 0.08, "cells": 128, "mean_from_the_stack_with_no_layer": -0.715}, "r2SCAN": {"vacuum_step_hafnia_less_silica_eV": -1.697, "slab_gap_eV": 3.678, "highest_filled_state_shares": {"O": 0.96, "Si": 0.02, "Hf": 0.0, "Dy": 0.01, "Ba": 0.0}, "lowest_empty_state_shares": {"O": 0.45, "Si": 0.0, "Hf": 0.53, "Dy": 0.0, "Ba": 0.01}, "threshold_shift_V": 0.089, "largest_force_left_eV_per_angstrom": 0.072, "dopants": {"Ba": {"effective_coordination_number": 6.47, "oxygen_bond_angstrom": 2.789, "share_of_its_oxygens_on_Si": 0.38, "share_of_its_oxygens_on_Hf": 0.67}, "Dy": {"effective_coordination_number": 5.45, "oxygen_bond_angstrom": 2.272, "share_of_its_oxygens_on_Si": 0.67, "share_of_its_oxygens_on_Hf": 0.39}}, "Si_O_Si_bridges": 41, "oxygens_on_one_Si": 14, "O_O_bonds": 0}, "structure_from_the_learned_potentials": {"cell_angstrom": [10.5, 10.5, 29.0], "elements": "O O O Si O Si O Si O O O Si Si O Si O Si O O Si O O O Si Si O O O Si Si O Si O Si O Si O Si O Si O O Si O Si O O O O Si O O O O O O O O O O Si O Si O Si O O O O O Si O Hf Hf O Hf O O O O O O Hf O Hf Hf O Hf O Hf O O O O O Hf Hf Hf O O Hf O Hf O O O O Hf Hf O O O Hf O O O Hf O O Hf O O O Hf O O O O O O Hf O Hf O O O Hf O O Hf O O Hf O Dy O O O Ba O O Dy Ba O Dy O Ba O Ba Dy O O", "tags": "111010011010001111101001000000111001010101100100101101010011110010001110222112122122121111221112111212121121212122121122212221212111212212121221111111111111111111", "positions_angstrom": [[4.062, 9.688, 12.047], [5.609, 3.492, 11.116], [4.625, 0.333, 9.678], [3.048, 6.274, 8.31], [6.867, 8.2, 12.735], [3.704, 4.766, 5.844], [3.866, 1.414, 7.355], [3.509, 0.102, 10.796], [0.934, 7.858, 11.5], [5.513, 8.206, 5.23], [9.153, 4.246, 13.257], [8.765, 9.824, 6.162], [5.03, 0.634, 8.172], [2.208, 0.648, 5.406], [1.642, 6.322, 11.251], [3.36, 1.405, 11.863], [5.624, 7.068, 8.873], [8.799, 7.821, 11.115], [8.556, 1.443, 9.693], [8.962, 6.721, 6.354], [6.628, 5.099, 14.458], [8.94, 5.704, 7.633], [10.147, 10.12, 5.318], [5.159, 4.849, 15.085], [7.987, 1.631, 8.149], [7.657, 6.452, 5.383], [0.04, 3.918, 8.79], [5.44, 9.821, 7.28], [5.764, 9.775, 5.673], [8.961, 4.293, 8.43], [2.213, 10.07, 10.011], [7.248, 8.496, 11.21], [0.694, 1.382, 9.046], [3.611, 1.467, 5.754], [2.461, 5.691, 5.241], [4.13, 0.5, 13.111], [8.666, 0.412, 7.352], [8.546, 0.686, 11.147], [1.766, 6.825, 7.488], [0.979, 10.303, 8.95], [6.324, 6.992, 7.427], [7.895, 4.337, 9.65], [6.536, 4.697, 10.492], [6.371, 1.542, 8.222], [6.106, 6.777, 5.822], [9.863, 10.177, 11.709], [8.414, 3.063, 7.5], [5.112, 5.533, 5.418], [0.299, 5.388, 11.507], [1.471, 6.856, 5.879], [6.348, 7.981, 9.967], [10.357, 9.228, 9.432], [4.819, 0.511, 5.078], [7.071, 5.381, 11.826], [8.879, 8.308, 6.758], [5.556, 5.581, 9.532], [3.632, 4.993, 7.465], [3.628, 3.132, 5.432], [2.325, 6.102, 9.779], [10.317, 2.835, 11.136], [10.149, 8.724, 10.939], [3.187, 0.281, 14.381], [1.202, 9.896, 5.824], [1.726, 8.403, 5.345], [10.461, 3.988, 12.268], [1.096, 9.805, 7.429], [4.09, 7.516, 8.508], [7.354, 10.024, 5.346], [8.206, 1.592, 12.398], [2.226, 3.274, 10.23], [0.765, 2.849, 9.782], [10.402, 6.494, 5.612], [4.132, 9.364, 23.488], [9.388, 9.36, 23.5], [5.278, 0.611, 23.922], [2.524, 9.245, 19.332], [4.048, 1.866, 18.685], [0.352, 2.359, 22.104], [9.492, 9.636, 16.591], [5.604, 5.863, 22.103], [5.274, 4.114, 23.917], [4.262, 6.103, 15.576], [4.128, 5.861, 23.488], [8.134, 2.36, 21.917], [5.704, 0.671, 18.578], [1.47, 0.611, 22.386], [2.939, 7.327, 18.286], [10.426, 3.959, 17.894], [0.278, 1.414, 15.646], [8.824, 6.246, 19.699], [0.355, 9.361, 22.105], [8.13, 5.863, 21.917], [1.612, 9.986, 17.739], [8.042, 6.263, 17.959], [2.814, 4.695, 18.189], [1.464, 7.61, 22.382], [7.243, 2.98, 16.765], [2.486, 2.341, 19.713], [8.172, 7.606, 15.334], [2.838, 0.616, 23.861], [10.465, 0.583, 17.551], [0.032, 7.606, 23.915], [2.106, 5.901, 19.606], [5.274, 7.612, 23.919], [6.149, 1.215, 16.703], [9.527, 8.084, 19.063], [8.092, 0.612, 23.879], [9.39, 7.638, 16.852], [4.129, 2.361, 23.49], [4.412, 9.632, 18.971], [2.877, 5.858, 21.899], [9.094, 4.121, 19.685], [1.466, 4.109, 22.383], [2.883, 9.372, 21.9], [1.831, 0.555, 20.265], [5.61, 9.364, 22.109], [8.413, 2.176, 19.773], [9.03, 4.264, 16.421], [2.835, 4.113, 23.856], [9.386, 2.357, 23.5], [0.349, 5.858, 22.1], [0.593, 7.315, 15.915], [8.089, 7.612, 23.874], [6.72, 4.112, 22.399], [0.031, 4.108, 23.918], [0.287, 5.853, 18.613], [2.882, 2.359, 21.899], [9.476, 0.427, 19.474], [2.835, 7.613, 23.851], [6.943, 0.612, 20.301], [8.146, 9.349, 19.764], [8.031, 2.374, 15.005], [9.384, 5.858, 23.499], [7.211, 7.527, 20.278], [8.088, 4.111, 23.873], [8.138, 9.369, 21.918], [10.046, 3.174, 14.949], [0.036, 0.608, 23.92], [1.556, 7.724, 20.344], [6.724, 0.613, 22.403], [7.385, 10.069, 10.92], [5.608, 2.362, 22.109], [6.719, 7.612, 22.4], [1.115, 2.31, 18.242], [7.974, 6.426, 13.458], [4.434, 3.817, 14.034], [5.535, 3.986, 16.448], [5.54, 1.157, 13.459], [1.028, 9.524, 14.426], [6.994, 9.523, 18.188], [0.996, 3.444, 13.407], [2.274, 6.026, 16.476], [3.24, 2.291, 16.114], [9.085, 2.231, 17.794], [3.462, 3.79, 11.91], [1.009, 4.15, 16.137], [7.354, 10.217, 14.739], [1.539, 4.06, 20.344], [5.602, 7.295, 17.845], [6.839, 3.111, 13.085], [2.739, 5.848, 12.3], [6.761, 2.641, 18.82]]}, "structure_after_r2SCAN": {"cell_angstrom": [10.5, 10.5, 29.0], "elements": "O O O Si O Si O Si O O O Si Si O Si O Si O O Si O O O Si Si O O O Si Si O Si O Si O Si O Si O Si O O Si O Si O O O O Si O O O O O O O O O O Si O Si O Si O O O O O Si O Hf Hf O Hf O O O O O O Hf O Hf Hf O Hf O Hf O O O O O Hf Hf Hf O O Hf O Hf O O O O Hf Hf O O O Hf O O O Hf O O Hf O O O Hf O O O O O O Hf O Hf O O O Hf O O Hf O O Hf O Dy O O O Ba O O Dy Ba O Dy O Ba O Ba Dy O O", "tags": "111010011010001111101001000000111001010101100100101101010011110010001110222112122122121111221112111212121121212122121122212221212111212212121221111111111111111111", "positions_angstrom": [[4.077, 9.639, 11.999], [5.586, 3.409, 11.023], [4.614, 0.312, 9.668], [3.048, 6.274, 8.31], [6.853, 8.104, 12.692], [3.704, 4.766, 5.844], [3.866, 1.414, 7.355], [3.5, 0.078, 10.78], [0.942, 7.842, 11.486], [5.513, 8.206, 5.23], [9.224, 4.22, 13.162], [8.765, 9.824, 6.162], [5.03, 0.634, 8.172], [2.208, 0.648, 5.406], [1.655, 6.311, 11.235], [3.357, 1.362, 11.865], [5.618, 7.058, 8.864], [8.804, 7.789, 11.102], [8.553, 1.412, 9.686], [8.962, 6.721, 6.354], [6.792, 4.987, 14.453], [8.94, 5.704, 7.633], [10.147, 10.12, 5.318], [5.284, 4.794, 15.006], [7.987, 1.631, 8.149], [7.657, 6.452, 5.383], [0.04, 3.918, 8.79], [5.44, 9.821, 7.28], [5.764, 9.775, 5.673], [8.961, 4.293, 8.43], [2.188, 10.06, 10.018], [7.247, 8.463, 11.191], [0.681, 1.365, 8.998], [3.611, 1.467, 5.754], [2.461, 5.691, 5.241], [4.188, 0.441, 13.067], [8.666, 0.412, 7.352], [8.564, 0.654, 11.131], [1.766, 6.825, 7.488], [0.969, 10.288, 8.942], [6.324, 6.992, 7.427], [7.894, 4.333, 9.646], [6.502, 4.638, 10.454], [6.371, 1.542, 8.222], [6.106, 6.777, 5.822], [9.875, 10.138, 11.689], [8.414, 3.063, 7.5], [5.112, 5.533, 5.418], [0.304, 5.383, 11.412], [1.471, 6.856, 5.879], [6.369, 7.982, 9.928], [10.345, 9.205, 9.411], [4.819, 0.511, 5.078], [7.008, 5.268, 11.832], [8.879, 8.308, 6.758], [5.545, 5.576, 9.53], [3.632, 4.993, 7.465], [3.628, 3.132, 5.432], [2.358, 6.086, 9.782], [10.331, 2.795, 11.074], [10.152, 8.69, 10.913], [3.304, 0.187, 14.37], [1.202, 9.896, 5.824], [1.726, 8.403, 5.345], [10.513, 3.973, 12.163], [1.096, 9.805, 7.429], [4.09, 7.516, 8.508], [7.354, 10.024, 5.346], [8.265, 1.564, 12.381], [2.248, 3.233, 10.165], [0.781, 2.822, 9.73], [10.402, 6.494, 5.612], [4.309, 9.238, 23.285], [9.566, 9.234, 23.297], [5.455, 0.486, 23.719], [2.654, 9.12, 19.058], [4.21, 1.808, 18.548], [0.529, 2.234, 21.901], [9.629, 9.536, 16.365], [5.781, 5.737, 21.9], [5.452, 3.988, 23.714], [4.404, 6.082, 15.416], [4.305, 5.735, 23.284], [8.311, 2.234, 21.714], [5.85, 0.596, 18.385], [1.646, 0.486, 22.183], [3.051, 7.224, 18.034], [10.636, 3.858, 17.724], [0.365, 1.339, 15.45], [8.94, 6.121, 19.493], [0.532, 9.235, 21.902], [8.307, 5.737, 21.714], [1.73, 9.883, 17.494], [8.126, 6.139, 17.776], [2.8, 4.601, 17.884], [1.641, 7.484, 22.179], [7.367, 2.997, 16.635], [2.62, 2.188, 19.543], [8.155, 7.545, 15.229], [3.015, 0.49, 23.658], [10.578, 0.489, 17.339], [0.208, 7.48, 23.712], [2.228, 5.803, 19.365], [5.451, 7.486, 23.716], [6.28, 1.198, 16.549], [9.641, 7.973, 18.829], [8.27, 0.486, 23.676], [9.464, 7.549, 16.66], [4.306, 2.235, 23.287], [4.53, 9.558, 18.693], [3.054, 5.732, 21.696], [9.257, 4.011, 19.505], [1.643, 3.984, 22.18], [3.06, 9.246, 21.697], [1.978, 0.402, 20.061], [5.786, 9.238, 21.906], [8.576, 2.073, 19.573], [9.182, 4.204, 16.31], [3.012, 3.987, 23.653], [9.563, 2.231, 23.297], [0.526, 5.732, 21.897], [0.622, 7.195, 15.669], [8.266, 7.486, 23.67], [6.897, 3.986, 22.196], [0.208, 3.982, 23.715], [0.388, 5.76, 18.465], [3.059, 2.233, 21.696], [9.615, 0.303, 19.256], [3.012, 7.488, 23.648], [7.092, 0.501, 20.098], [8.274, 9.239, 19.557], [8.115, 2.353, 14.894], [9.561, 5.732, 23.296], [7.342, 7.425, 20.084], [8.265, 3.985, 23.67], [8.315, 9.243, 21.714], [10.133, 3.113, 14.797], [0.213, 0.483, 23.717], [1.721, 7.615, 20.134], [6.901, 0.487, 22.2], [7.391, 10.043, 10.953], [5.786, 2.236, 21.906], [6.896, 7.487, 22.197], [1.279, 2.17, 18.044], [8.034, 6.363, 13.364], [4.559, 3.787, 13.932], [5.595, 3.948, 16.391], [5.596, 1.12, 13.357], [1.118, 9.477, 14.251], [7.14, 9.442, 17.968], [1.098, 3.428, 13.248], [2.366, 5.97, 16.204], [3.351, 2.253, 16.007], [9.237, 2.149, 17.607], [3.464, 3.757, 11.859], [1.123, 4.069, 15.925], [7.46, 10.205, 14.611], [1.729, 3.943, 20.136], [5.735, 7.251, 17.576], [6.85, 3.073, 13.004], [2.719, 5.817, 12.306], [6.916, 2.583, 18.672]]}, "notes_on_the_results": {"known_limit": "Where our DFT code holds a lanthanide's 4f shell in the core, it uses pslibrary's PAW files with an added f projector. That projector was set by agreement with VASP, so a repeat in VASP isn't wholly independent. "}, "run_times": ["melt and quench of 2 cells with the learned potential PET-MAD, 64 runs (162 atoms): 2,044 to 5,319 s each on 4 vCPUs (AMD EPYC, Intel Xeon).", "r²SCAN relaxation in our DFT code, 128 runs (162 atoms): 120 to 1,355 s each on 16 vCPUs (AMD EPYC, Intel Xeon).", "HSE06 single point in our DFT code, 4 runs (162 atoms): 487 to 841 s each on 16 vCPUs (AMD EPYC)."]}